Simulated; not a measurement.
{"formula": "Rb2ZnF6", "space_group": "Fm-3m", "property": "refractive index and optical absorption", "method": {"name": "r²SCAN by independent particles, moved to HSE06's gap, without excitons, local fields, phonons or spin–orbit coupling", "program": "dft", "known_error": "We have no test on magnets, and in our tests on 54 other crystals with direct gaps over 1.2 eV, it missed the refractive index measured below the gap by 3% on average."}, "notes": ["The onsets share the error of HSE06's gap. We have no test on such magnets, and in our tests on 44 magnetic insulators of 3d metals HSE06 missed the measured gap by 0.7 eV on average.", "The remaining notes are on the crystal's structure and ground state.", "r²SCAN can choose the wrong magnetic order, or give one to a crystal that really has none."], "caution": "Some of these results are doubtful; see the notes after them.", "values": {"refractive_index_at_long_wavelengths": 1.82, "electronic_permittivity": 3.31, "refractive_index_at_589_nm": 2.36, "abbe_number": null, "onset_of_direct_absorption_at_1_per_μm_eV": 2.29, "onset_above_band_gap_eV": 0.21, "onset_of_direct_absorption_at_10_per_μm_eV": 2.37, "direct_absorption_at_589_nm_per_μm": 0, "efficiency_of_an_ideal_solar_cell_0.5_μm_thick_by_direct_absorption_percent": 14.2}, "structure": {"cell": {"a": 8.472}, "sites": [["Rb", "8c", 0.25, 0.25, 0.25], ["Zn", "4a", 0, 0, 0], ["F", "24e", 0.221, 0, 0]], "relaxed_in": "r²SCAN", "starting_structure": "a calculated one from the Alexandria database"}, "ground_state": {"method": "r²SCAN", "program": "dft", "energy_above_hull_meV_per_atom": 10, "magnetic_order": "antiferromagnetic"}, "notes_on_the_results": {"notes": ["Every transition is moved up by 1.12 eV, which makes the least direct gap 2.17 eV, as in HSE06. The band gap in HSE06 is 2.08 eV, and without phonons nothing is absorbed between the two.", "The transition across r²SCAN's least direct gap is forbidden or nearly so: its Kane energy 2|p|²/m is under 0.01 eV. The first transition at that point whose mean Kane energy is 1 eV or more lies 1.78 eV higher.", "The polarisations' onsets lie close together: their spread, from where one reaches 1 per μm to where all do, is 0.01 eV.", "Up to 9 eV, the mean ε₂, smoothed by 0.1 eV, has peaks of 11 at 2.5 eV and 10 at 4.1 eV.", "The mean index rises by 0.6395 from 656 to 486 nm, for an Abbe number of 2.1, which doesn't count, since the crystal absorbs at or near those wavelengths.", "Sunlight (AM1.5G) offers 12.9 mA/cm² above the band gap of 2.08 eV, of which a film 500 nm thick on a mirror, with no reflection at its front, absorbs 8.7 by direct transitions. With only the radiative loss of a perfect absorber with that gap, a film's efficiency would be 14.2%. That is as uncertain as the absorption near the edge.", "The shift exceeds the gap that it corrects, so the strength of the absorption near the edge is uncertain. Where that absorption is strong, the index is uncertain too, even at long wavelengths. In a magnet one shift for all transitions is crude, and those within an ion's own shell, which colour many such crystals, are missing. Its magnetic order, with its orbitals, has less symmetry than the given structure, and so adds to any difference between polarisations. Domains, or warmth, would average that part out.", "The order of its spins splits polarisations that the given structure makes alike, so the spread of the onsets is unsure, and the birefringence may owe something to that order.", "The remaining notes are on the crystal's structure and ground state.", "At its size, the gap in r²SCAN is typically 20 to 40% too narrow, by our tests, and can be under half the real one."]}, "run_times": {"this_property": ["HSE06 single point with band energies (18 atoms, 32 k-points, bands at 2 k-points, spin-polarised): 36 s on 16 vCPUs (Intel Xeon).", "r²SCAN single point with independent-particle optics (18 atoms, 216 k-points, 134 bands, k·p interpolation between the k-points, spin-polarised): 60 s on 16 vCPUs (Intel Xeon).", "r²SCAN single point with independent-particle optics (18 atoms, 216 k-points, 1 k-point for the optics, 25 empty bands, spin-polarised): 33 s on 16 vCPUs (Intel Xeon).", "Together these used 34 vCPU-minutes."]}}